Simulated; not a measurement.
{"subject": "Segregation of Ti in place of W to the (103)[010] symmetric tilt boundary of WSi2 (C11b)", "series": ["Guests in place of W at the (103)[010] symmetric tilt boundary of WSi2 (C11b), in which the guest changes", "Ti in place of W at the grain boundaries of WSi2 (C11b), in which the boundary changes"], "method": "Plane-wave PAW r²SCAN, at a cutoff of 360 eV, with no spin–orbit coupling, zero-point energy or entropy. The periodic cell has 210 sites and one guest for every 1.00 nm² of the boundary, 10.1 Å from its images. Its size is fixed, and its second boundary, whose atoms are held, is 14.2 Å away. The learned potential PET-MAD proposed forms at the boundary from 24 starts. r²SCAN relaxed 2 of those forms, mostly the likeliest to be lowest. The perfect crystal, in a cell of 81 sites, was searched likewise. Throughout, the perfect crystal included, the guest replaces one W atom. It may prefer another sort of site, which isn't compared here. A guest beside a vacancy wasn't tried, and a large one may lie lower there. Relaxations ran to 0.015 eV/Å, looser than the program's default, on 4 k-points with a Gaussian smearing of 0.25 eV. Each energy is a single point on 19 k-points, at a smearing of 0.15 eV, with a search for lower electronic states, extrapolated to no smearing. In those the program solves a few k-points and interpolates to the rest, which isn't its default, and the search's trials take a coarser mesh. The other cells' meshes are about as dense. The other methods are such single points on r²SCAN's lowest structures, scaled to their own volume of WSi2: PBEsol (330 eV, lengths × 0.9988) and RPBE (330 eV, lengths × 1.011). Neighbours are an element's atoms up to 1.25 times as far as its nearest. A segregation energy is a form's energy less that of the guest's lowest form in the perfect crystal, so a negative one means that the boundary binds it. The perfect crystal's lowest form was also relaxed in r²SCAN in a cell of 432 sites. That changes its lowest energy by -0.06 eV in r²SCAN, -0.05 eV in PBEsol and -0.04 eV in RPBE, and the segregation energies count from there. Whether the guest would dissolve or precipitate isn't tested.", "known_errors": "In our tests on 6 cases in conducting compounds, twice the area moved the lowest segregation energy by 0.03 eV on average (3% of the mean size, and at most 0.05 eV), and the change in the work of separation by 0.02 eV on average (2% of the mean size, and at most 0.03 eV). Harder searches on other potentials found a form over 0.05 eV lower, in the bulk or at the boundary, in 1 of 20 random cases, and on the faces in 1 of 20. The wider cells were of NiAl, RuAl and TiN, the searches were in those, ZrN and TaN, and neither had a silicide or an antisite. In MoSi2 and WSi2 a defect's energy can converge slowly with the cell's size. So a weak binding's sign may differ at a lower coverage. ", "lab_check": "Too few measurements could be compared to pass or fail our segregation energies in conducting compounds. Against the only one, a loosely measured free energy in NiAl, r²SCAN bound the guest too strongly, by 438% of the measured size.", "clean_boundary": {"method": "r²SCAN", "crystal": "C11b", "disorientation_deg": 78.16, "energy_J_m2": 0.89, "excess_volume_A": 0.03, "work_of_separation_J_m2": 4.23, "roomiest_hole_radius_A": 1.75, "roomiest_hole_radius_in_the_bulk_A": 1.74, "repeat_in_coincidence_cells": 1, "found_by": "A search of 1,704 trials on interatomic potentials, ranked by the learned PET-MAD, varied the grains' slide, the boundary's number of atoms and its repeat, at the crystal's composition. r²SCAN relaxed the lowest candidates, and this is the lowest of those that ended soundly, or the simplest that ties with it."}, "in_the_perfect_crystal": [{"form": "in place of W", "r²SCAN": {"site_without_the_guest": {"neighbours": "10 Si at a mean 2.61 Å and 4 W at a mean 3.21 Å", "Voronoi_volume_A3": 13.4}, "guest_to_neighbours_A": {"Si": [2.58, 2.58, 2.6, 2.6, 2.6, 2.6, 2.6, 2.6, 2.6, 2.6], "W": [3.23, 3.23, 3.23, 3.23]}, "guest_Voronoi_volume_A3": 13.2, "largest_move_of_the_host_A": 0.03, "guest_Bader_charge_e": 1.18}}], "at_the_boundary": [{"form": "in place of W, 2.0 Å from the plane", "such_places_per_nm2": 10.05, "r²SCAN": {"site_without_the_guest": {"neighbours": "10 Si at a mean 2.62 Å and 4 W at a mean 3.21 Å", "Voronoi_volume_A3": 13.5}, "guest_to_neighbours_A": {"Si": [2.55, 2.58, 2.58, 2.61, 2.61, 2.61, 2.61, 2.71, 2.71, 2.72], "W": [3.13, 3.24, 3.24, 3.3, 3.8]}, "guest_Voronoi_volume_A3": 13.6, "largest_move_of_the_host_A": 0.13, "guest_Bader_charge_e": 1.2, "segregation_energy_eV": -0.37}}, {"form": "in place of W, on the plane", "such_places_per_nm2": 5.02, "r²SCAN": {"site_without_the_guest": {"neighbours": "10 Si at a mean 2.61 Å and 4 W at a mean 3.22 Å", "Voronoi_volume_A3": 13.3}, "guest_to_neighbours_A": {"Si": [2.55, 2.55, 2.58, 2.58, 2.59, 2.59, 2.59, 2.59, 2.59, 2.59], "W": [3.22, 3.22, 3.22, 3.23]}, "guest_Voronoi_volume_A3": 13.0, "largest_move_of_the_host_A": 0.05, "guest_Bader_charge_e": 1.16, "segregation_energy_eV": -0.09}}], "lowest_form": {"segregation_energy_eV": {"r²SCAN": -0.37, "PBEsol": -0.27, "RPBE": -0.28}, "agreement": "The methods agree on the sign. In r²SCAN, PBEsol and RPBE the boundary binds the guest. They span 0.10 eV, or 27% of the largest."}, "cohesion": {"method": "The cell is parted at the weakest cut that was found for the clean boundary (others may be as weak) by 13 Å of vacuum, with a dipole correction, and relaxed. The change in the work of separation is the guest's energy on the faces less that in its lowest form at the boundary (Rice and Wang's measure), so a positive one strengthens it and a negative one embrittles it. This is ideal brittle parting, with no plasticity, and it matters only as far as the guest gathers there. r²SCAN relaxed 1 of the potential's forms on the faces.", "lab_check": "Too few measurements could be compared to pass or fail our changes to cohesion in conducting compounds. r²SCAN had the right sign for 0 of 2 guests that mechanical tests find to strengthen NiAl's boundaries, or for 2 of 2 with the guest left where the cut finds it. No other compound was checked.", "with_the_guest_in_its_lowest_form_on_or_just_under_either_face": {"form": "in place of W, in the outermost plane of a face that ends in Si and W", "r²SCAN": {"site_without_the_guest": {"neighbours": "7 Si at a mean 2.54 Å and 3 W at a mean 3.19 Å"}, "guest_to_neighbours_A": {"Si": [2.62, 2.63, 2.63, 2.64, 2.64, 2.66, 2.66], "W": [3.2, 3.2, 3.22]}, "largest_move_of_the_host_A": 0.11, "guest_Bader_charge_e": 1.28, "change_in_work_function_eV": -0.16, "segregation_energy_eV": -1.09}, "change_in_work_of_separation_eV_per_guest": {"r²SCAN": -0.71, "PBEsol": -0.67, "RPBE": -0.65}, "at_this_coverage": {"r²SCAN": {"J_m2": -0.11, "percent_of_the_clean_work": -2.7}}, "agreement": "The methods agree on the sign. In r²SCAN, PBEsol and RPBE it lowers the work of separation of the boundary. They span 0.06 eV, or 8% of the largest."}, "with_the_guest_left_where_that_cut_finds_it": "the same form"}, "structure": {"about": "The lowest form at the boundary, relaxed in r²SCAN, in Å, from the guest outwards. The boundary is normal to z.", "cell": [[8.029, -6.199, 0.0], [8.029, 6.199, 0.0], [0.0, 0.0, 28.349]], "atoms": "Ti 0.00 0.00 0.00; Si 0.00 1.78 1.83; Si -1.73 -0.48 1.86; Si 1.73 -0.48 1.86; Si 1.60 2.05 -0.15; Si -1.60 2.05 -0.15; Si 1.61 -2.05 -0.16; Si -1.61 -2.05 -0.16; Si 1.60 0.43 -2.15; Si -1.60 0.43 -2.15; Si 0.00 -1.63 -2.17; W 0.00 -2.52 1.85; W 3.24 0.01 -0.19; W -3.24 0.01 -0.19; W 0.00 2.48 -2.18; W 0.00 0.02 3.80; Si -3.22 1.68 1.85; Si 3.22 1.68 1.85; Si 0.00 -4.14 -0.17; Si 0.00 4.16 -0.18; Si 3.22 -1.65 -2.20; Si -3.22 -1.65 -2.20; Si 0.00 0.84 -4.22; W -3.23 -2.49 1.86; W 3.23 -2.49 1.86; W -1.61 3.75 1.86; W 1.61 3.75 1.86; W -1.61 -3.71 -2.19; W 1.61 -3.71 -2.20; W 3.21 2.49 -2.20; W -3.21 2.49 -2.20; W 1.60 -1.22 -4.21; W -1.60 -1.22 -4.21; Si 1.61 -2.07 3.87; Si -1.61 -2.07 3.87; Si 1.61 2.08 3.87; Si -1.61 2.08 3.87; W -3.20 0.01 3.89; W 3.21 0.01 3.89; Si -1.60 -4.53 1.85; Si 1.60 -4.53 1.85; Si 4.82 -0.45 1.85; Si -4.82 -0.45 1.85; Si 4.83 2.07 -0.18; Si 4.83 -2.06 -0.18; Si -4.83 -2.06 -0.18; Si -4.83 2.07 -0.18; Si 1.61 4.55 -2.21; Si -1.61 4.55 -2.21; Si 4.82 0.44 -2.20; Si -4.82 0.44 -2.20; Si 0.00 -3.27 -4.20; Si 3.20 0.84 -4.22; Si -3.20 0.84 -4.22; Si -1.61 2.92 -4.20; Si 1.61 2.92 -4.20; Si 0.00 -4.14 3.87; Si 0.00 4.16 3.88; Si 0.00 5.76 1.85; Si 1.60 0.43 5.88; Si -1.60 0.43 5.88; Si 0.00 -1.64 5.90; Si 0.00 -5.76 -2.20; Si -3.21 -3.28 -4.21; Si 3.21 -3.28 -4.21; Si 0.00 -0.78 -6.23; W 0.00 2.48 5.89; W -6.42 0.01 -0.19; W 6.42 0.01 -0.19; Si 4.82 2.06 3.88; Si -4.82 2.06 3.88; W -4.82 -1.22 -4.22; Si -4.82 -2.05 3.89; Si 4.82 -2.05 3.89; W 4.82 -1.22 -4.22; W 0.00 4.98 -4.22; W -1.61 1.28 -6.24; W 1.61 1.28 -6.24; Si 3.21 -1.64 5.92; Si -3.21 -1.65 5.91; Si -3.21 -0.78 -6.23; Si 3.21 -0.78 -6.23; Si -1.61 -2.86 -6.25; Si 1.61 -2.86 -6.25; Si 0.00 3.34 -6.25; W -1.60 -3.70 5.90; W 1.60 -3.70 5.90; W -3.21 2.49 5.90; W 3.21 2.49 5.90; W -6.42 0.01 3.90; W 6.42 0.01 3.90; Si -1.61 4.55 5.92; Si 1.61 4.55 5.92; Si 4.82 0.44 5.91; Si -4.82 0.44 5.91; Si -6.42 0.85 -4.23; Si 6.42 0.85 -4.23; Si -3.21 3.34 -6.25; Si 3.21 3.34 -6.25; W 0.00 -4.92 -6.24; Si 0.00 0.85 7.93; W -4.82 1.28 -6.24; W 4.82 1.28 -6.24; W -1.60 -1.21 7.92; W 1.60 -1.21 7.92; Si 0.00 -5.76 5.90; Si 0.00 1.71 -8.25; Si -1.60 -0.37 -8.27; Si 1.61 -0.37 -8.27; Si 0.00 -3.27 7.92; Si -1.60 2.93 7.91; Si 1.60 2.93 7.91; Si 3.21 0.85 7.93; Si -3.21 0.85 7.93; W 0.00 -2.43 -8.26; Si -6.42 -0.78 -6.23; Si 6.42 -0.78 -6.23; Si -3.21 1.71 -8.25; Si 3.21 1.71 -8.25; Si -3.21 -3.27 7.92; Si 3.21 -3.27 7.92; W -3.21 -2.43 -8.26; W 3.21 -2.43 -8.26; W 1.61 3.77 -8.26; W -1.60 3.77 -8.26; W -4.82 -1.21 7.93; W 4.82 -1.21 7.93; W 0.00 4.99 7.93; Si -1.61 -4.49 -8.25; Si 1.61 -4.49 -8.25; Si -4.82 -0.37 -8.27; Si 4.82 -0.37 -8.27; Si 0.00 -0.78 9.94; Si 0.00 5.83 -8.27; W -1.61 1.28 9.94; W 1.60 1.28 9.94; Si 6.42 0.85 7.94; Si -6.42 0.85 7.94; W 0.00 0.06 -10.27; Si 3.21 -0.78 9.94; Si -3.21 -0.78 9.94; Si 1.61 -2.86 9.96; Si -1.61 -2.86 9.96; Si 0.00 3.34 9.96; Si -1.60 -2.00 -10.29; Si 1.61 -2.00 -10.29; Si -1.60 2.12 -10.29; Si 1.61 2.12 -10.29; W -3.21 0.06 -10.27; W 3.21 0.06 -10.27; Si 3.21 3.34 9.96; Si -3.21 3.34 9.96; Si 0.00 -4.08 -10.29; W 0.00 -4.92 9.95; Si 0.00 4.20 -10.29; W 4.82 1.28 9.95; W -4.82 1.28 9.95; Si -4.82 -2.00 -10.29; Si 4.82 -2.00 -10.29; Si -4.82 2.12 -10.29; Si 4.82 2.12 -10.29; Si 6.42 -0.78 9.94; Si -6.42 -0.78 9.94; Si 0.00 1.72 11.96; Si 1.61 -0.37 11.98; Si -1.61 -0.37 11.98; W -6.42 0.06 -10.27; W 6.42 0.06 -10.27; W 0.00 -2.42 11.97; Si 0.00 -1.61 -12.32; Si -1.61 0.52 -12.32; Si 1.61 0.52 -12.32; Si -3.21 1.72 11.96; Si 3.21 1.72 11.96; W 0.00 2.54 -12.32; W 3.21 -2.42 11.97; W -3.21 -2.42 11.97; W 1.61 3.77 11.97; W -1.61 3.77 11.97; Si -3.21 -1.61 -12.32; Si 3.21 -1.61 -12.32; Si -1.61 -4.48 11.96; Si 1.61 -4.48 11.96; Si 4.82 -0.37 11.98; Si -4.82 -0.37 11.98; W -1.61 -3.65 -12.32; W 1.61 -3.65 -12.32; W -3.21 2.54 -12.32; W 3.21 2.54 -12.32; Si -4.82 0.52 -12.32; Si 4.82 0.52 -12.32; Si -1.61 4.59 -12.32; Si 1.61 4.59 -12.32; Si 0.00 5.83 11.98; Si 0.00 -5.68 -12.32; W 0.00 0.06 13.98; Si -1.61 -2.00 14.00; Si 1.61 -2.00 14.00; Si 1.61 2.12 14.00; Si -1.61 2.12 14.00; W 3.21 0.06 13.98; W -3.21 0.06 13.98; Si 0.00 -4.08 14.00; Si 0.00 4.20 14.00; Si 4.82 -2.00 14.00; Si -4.82 -2.00 14.00; Si 4.82 2.12 14.00; Si -4.82 2.12 14.00; W 6.42 0.06 13.98; W -6.42 0.06 13.98"}, "run_times": ["relaxations with the learned potential PET-MAD, which propose the guest's sites, 3 runs (81 to 210 atoms): 69 to 230 s each on 16 vCPUs (AMD EPYC, Intel Xeon).", "r²SCAN relaxation, 10 runs (81 to 210 atoms): 35 to 628 s each on 8 vCPUs (AMD EPYC, AMD EPYC 9755, Intel Xeon).", "r²SCAN single point, with a search for lower electronic states, in the DFT code, 4 runs (81 atoms): 218 to 828 s each on 8 vCPUs (AMD EPYC, Intel Xeon).", "PBEsol stresses of the perfect crystal, for its lattice, in the DFT code (3 atoms): 22 s on 16 vCPUs (AMD EPYC).", "PBEsol single point, with a search for lower electronic states, in the DFT code, 4 runs (81 atoms): 87 to 191 s each on 8 vCPUs (AMD EPYC, Intel Xeon).", "RPBE stresses of the perfect crystal, for its lattice, in the DFT code (3 atoms): 25 s on 16 vCPUs (AMD EPYC).", "RPBE single point, with a search for lower electronic states, in the DFT code, 4 runs (81 atoms): 119 to 217 s each on 8 vCPUs (AMD EPYC, Intel Xeon).", "r²SCAN single point, with a search for lower electronic states, in the DFT code, 3 runs (210 atoms): 687 to 1,300 s each on 16 vCPUs (AMD EPYC, Intel Xeon).", "PBEsol single point, with a search for lower electronic states, in the DFT code, 6 runs (210 to 432 atoms): 22 to 31 s each on one H100.", "RPBE single point, with a search for lower electronic states, in the DFT code, 6 runs (210 to 432 atoms): 21 to 33 s each on one H100.", "r²SCAN single point, with a search for lower electronic states, in the DFT code (210 atoms): 44 s on one H200.", "r²SCAN single point, with a search for lower electronic states, in the DFT code, 3 runs (210 to 432 atoms): 55 to 112 s each on one H100.", "r²SCAN relaxation (432 atoms): 17 s on one H100."]}